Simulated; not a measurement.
{"film": "amorphous In₂O₃ (in cells of 150 atoms)", "defect": "one added H", "series": "Added H atoms in amorphous In₂O₃ (in cells of 150 atoms), from site to site", "method": "Plane-wave PAW DFT in our DFT code, at the one k-point (¼, ¼, ¼) and at the film's own fixed lattice. r²SCAN found the structures, with the middle of a smooth cutoff at 330 eV in the searches and then at 540 eV. HSE06, DD-PBE0 and HISS are single points at those structures, at 510 eV. DD-PBE0 has 1/ε∞ = 0.238 of exact exchange, by the film's calculated ε∞, and HISS is a double range-separated hybrid. An even number of electrons was relaxed without spin, and then tested for a lower magnetic state in r²SCAN, but in the hybrids only at saddles with a narrow gap. \"HSE06, relaxed\" is no single point, but has each structure converged again in HSE06. At each charge DFT relaxed starting structures about the site, and for a full shell that stayed there a learned potential proposed more. The lowest form at the site was taken, which needn't be the lowest in the cell. Where hops were searched, it then settled, step by step, into any lower minimum that it reaches with its electrons kept, either over less than 0.2 eV or, if that minimum is no hop away, by a way no higher than its lowest hop. Values are for the settled form unless they say otherwise. H was searched throughout one sphere, of radius 3.5 Å about an O, so its forms lie at different places. At +1 it's a hydroxyl. At −1 it was searched as H⁻ on metal, and separately as a hydroxyl beside two electrons that metals trap within 4.2 Å of the H, and a level takes the lower of those in each method unless it says otherwise. That second search mostly began by drawing two metals together as the O between them made way, or by making room for a lone pair on any Sn, Sb or Ge. It had no learned potential, hops or settling, so how fast its form arises is unknown, and charge 0 wasn't started from it. A formation energy has the Fermi level at the conduction edge, counts O from ½O₂ and H from ½H₂ at rest, and has Kumagai and Oba's correction for a charge's images. A level (q/q′) is the Fermi level at which those charges tie. Levels are counted from the same method's conduction edge in the perfect cell, with its atoms at rest, so a negative one is in the gap and a positive one in the band. That edge is at Γ, from a 2×2×2 mesh. Electrons that spread over more than a quarter of the atoms are the band's, and give no value. Atoms' shares and charges, lengths and harmonic wavenumbers are r²SCAN's. A free energy adds the ideal gas and three modes for each atom that comes or goes, and no other change in the film's vibrations or edges. To see whether the glass itself had relaxed, each full shell's form was undone, with any missing O put back in the best of up to 25 holes. A form one hop away wasn't, and may include such a gain. It's the end of one of the lowest few hops, and others may end lower. A metal counts as bonded to O and to H within 2.65 and 2.45 Å for In. A bond to O is broken or made if it passes that by 0.15 Å on both sides. Coordinates are in Å from the O, the vacant site, the H or the middle of two H.", "film's_making": "The film is modelled by 6 cubic and periodic cells of 150 atoms, with no surface and no hydrogen of their own. They're fully oxidised (In at +3), so no cation dopes them, and they have no carriers. A learned potential cooled each from a melt, at 30 K/ps from 1,900 to 700 K, at no pressure. 6 more of this film's cells were dropped for beginning to crystallise. r²SCAN relaxed the cells to zero pressure, though a cube keeps a shear stress, mostly of 1 to 2 GPa, and aged them: it put a vacancy (neutral, and +2) or a proton at each O, or a hydride beside each metal atom, relaxed, undid that and relaxed again, and kept forms that were over 0.04 eV lower with no O–O or metal–metal bond. A wider search can still find lower ones. A sputtered or ALD film isn't made so, and its structure may differ.", "known_errors": "A random sample of defects was repeated, across some tens of amorphous oxides of In or Sn with various other cations. At the same structures, 34 r²SCAN levels differed in VASP by 0.03 eV, and 70 formation energies by 0.05 (root mean squares; 2 and 4% of the gap). From each method's conduction edge, 136 levels lay on average 0.53 eV higher in r²SCAN than in the RPA with G₀W₀'s edge, and 0.38 higher in HSE06 (20 and 14% of G₀W₀'s gap). DD-PBE0's and HISS's differed from the RPA's by 2 and 4% of it (root mean squares), though their gaps are 19 and 23% wider. None of those was a one-electron level, or that of a hydroxyl's own search. At 16 sites in ten oxides with other cations than In, Ga and Zn, about 50% more starts were added to r²SCAN's search for a hydroxyl at −1. Fourteen kept their energy within 0.05 eV. One came out 0.09 eV higher, and one 0.74 lower, which lowers its level by about a third of r²SCAN's gap. The following tests are of the same methods in amorphous In–Ga–Zn oxides. At 34 sites r²SCAN's search was repeated with twice the effort and another seed. Of their 60 forms, 49 kept their energy within 0.05 eV. Seven came out lower, by up to 0.4 eV (about 30% of r²SCAN's gap), and four higher, by up to 0.75. Forms in five compositions were relaxed again in cells eight times as large, in r²SCAN at the lower cutoff and with no new search. Some bare vacancies then gave their electrons to the band, and fell by 0.4 to 1.5 eV (30% of r²SCAN's gap or more), so the small cell can hold forms that a film wouldn't. They were all three neutral ones whose filled level lay within 0.3 eV of the conduction edge, three of 13 from there to 0.7, and seven of nine at +1 within 0.6, but none of 13 deeper forms. With electrons kept at the defect, 39 levels moved by 0.05 eV (root mean square; 4% of that gap), and 81 formation energies by 0.06, but 20 others, in which more than five atoms move over 0.5 Å, by 0.18 (15%). Those tests were made before the hydroxyl was searched at −1. With about twice the starts its energy stayed within 0.05 eV at 17 of 24 sites, fell at six, by up to 0.3 eV (about 25% of r²SCAN's gap), and rose at one, by 0.4. A site then also starts from the whole cell's other minima, which lowered about one in eight, by a median of 0.3 eV and up to 1.2. Others may be missed by as much. In cells eight times as large, 20 forms with two electrons trapped beside one H were relaxed again too. Five of the nine whose filled level lay over r²SCAN's conduction edge or within 0.3 eV of it gave them to the band, but none of 11 deeper ones. With their electrons kept, their levels moved by 0.05 eV (root mean square; 3% of r²SCAN's gap). With the hydroxyl, 13 r²SCAN levels differed in VASP by 0.02 eV (2% of the gap), and 11 lay on average 0.57 eV over the RPA's, HSE06's 0.36 over, DD-PBE0's 0.04 under and HISS's 0.06 over (19, 12, 1 and 2% of G₀W₀'s gap). The correction for images puts its whole charge at the H, which by a model of two point charges lowers its level by about 0.02 eV.", "lab_check": "Nothing that this method gives for defects in this film has been checked against measurements. Against six measured amorphous oxides with Sn or Mg, HSE06's gaps were on average 31% too narrow, and HISS's and DD-PBE0's 12 and 15% off (root mean squares). What follows is of the same method in oxides of In, Ga and Zn alone. We found no measured thermodynamic level or formation energy of this defect in an amorphous film, so those and their trends with composition are unchecked. r²SCAN and HSE06 make H a shallow donor in crystalline ZnO, In₂O₃ and β-Ga₂O₃, as H or muonium is observed to be, while DD-PBE0 and HISS put its (+1/−1) level 0.3 eV under β-Ga₂O₃'s conduction edge. In dense amorphous InGaZnO₄ each method makes the lowest H⁺ stabler than the lowest H⁻ up to the conduction edge, in all eight cells, and in HSE06 no neutral atom was stable at any of 58 sites, as measured carriers and muons imply. A hydroxyl beside two trapped electrons, which was searched after that check, is stabler than the cell's lowest H⁺ at the edge in one of them in DD-PBE0 and HISS, and in none in r²SCAN or HSE06. With no bar set, H⁻'s filled level there (at the 50 or so sites where it stood out from the valence band) was on average 27% shallower in HSE06 than a measured state that grows with H but may be OH's, and 3 to 6% deeper in HISS and DD-PBE0. Five of hydrogen's harmonic wavenumbers in crystalline ZnO and In₂O₃ were 5.3% from measured ones in r²SCAN (root mean square, with the stretches' anharmonicity taken out), which just misses our bar of 5%. HSE06's gap of amorphous InGaZnO₄ is 21% under measured ones, and DD-PBE0's and HISS's are 8 to 9% over.", "cell": {"atoms": "In60 O90", "side_Å": 12.49, "film's_density_g/cm³": 7.01}, "site": "cell 5, site 60, an O that was chosen at random, apart from its cell's others", "cell's_gap_eV": {"r²SCAN": 0.99, "HSE06": 1.89, "DD-PBE0": 2.47, "HISS": 2.83, "HSE06, relaxed": 1.95}, "calculated_static_permittivity_in_the_correction": 16.6, "charges": [{"charge": "+1", "starting_structures": "61, of which 10 went to another place or bonding", "hydrogen_is": "a hydroxyl", "hydrogen": [{"nearest_O_Å": 1.019, "next_O_Å": 1.51, "between_those_O_Å": 2.5, "nearest_O's_metals": "In at 2.14 Å (6 O), In at 2.18 Å (5 O), In at 2.53 Å (6 O)", "Bader_charge_e": 0.6}], "from_the_chosen_site_Å": 3.02, "film's_change": {"furthest_move": "In by 0.48 Å"}, "atoms_within_3.5_Å_xyz": "H 0.00 0.00 0.00; O 0.89 0.43 0.25; O -1.37 -0.62 0.12; In -0.54 -0.57 2.08; In 0.51 1.87 -1.35; In 2.33 -1.16 0.24; O 1.04 -2.10 -1.30; In -1.10 -2.40 -0.94; O -0.96 2.51 0.99; O -1.51 1.99 -1.59; O 1.04 -2.11 1.81; O 1.52 0.53 -2.61; In -2.95 0.44 -0.91; O 1.00 0.61 3.03; In 1.03 2.57 1.80; O 1.72 3.03 -0.17", "H's_wavenumbers_cm⁻¹": [2607, 1399, 1031], "formation_energy_eV": {"r²SCAN": -1.04, "HSE06": -0.99, "DD-PBE0": -0.73, "HISS": -0.64, "HSE06, relaxed": -0.95}, "of_which_the_images'_correction_in_r²SCAN_eV": 0.09, "a_lower_form_one_hop_away": {"hop": "the proton moves to another O", "barrier_in_r²SCAN_eV": 0.48, "formation_energy_eV": {"r²SCAN": -1.39, "HSE06": -1.34, "DD-PBE0": -1.08, "HISS": -1.03, "HSE06, relaxed": -1.3}}, "to_add_for_a_free_energy_eV": {"for its H, against 0.05 bar of H₂": {"100 °C": 0.43}}}, {"charge": "0", "searched_without": "any start from the hydroxyl beside trapped electrons, which with one electron may be a form too, and the lowest", "starting_structures": "2, of which 2 gave electrons to the conduction band", "no_form": "r²SCAN found none here, and the hybrids weren't tried."}, {"charge": "−1", "searched_as": "H⁻ on metal", "starting_structures": "45, of which 5 went to another place or bonding and 21 gave electrons to the conduction band", "hydrogen_is": "H on metal", "hydrogen": [{"nearest_O_Å": 2.29, "its_metals": "In at 1.78 Å (5 O), In at 1.99 Å (5 O)", "Bader_charge_e": -0.41}], "from_the_chosen_site_Å": 2.46, "film's_change": {"furthest_move": "O by 0.63 Å", "move_over_0.5_Å": "2 O", "bonds_broken": "2 In–O", "bonds_made": "4 In–O"}, "atoms_within_3.5_Å_xyz": "H 0.00 0.00 0.00; In 0.73 1.61 -0.26; In 0.47 -1.75 0.82; O -0.51 -1.84 -1.26; O 0.91 -0.17 2.30; O -1.06 2.09 0.84; O 2.46 -0.76 0.00; O 0.12 1.36 -2.34; O -2.67 -0.46 0.61; In -0.96 0.93 2.60; In 0.23 -0.66 -2.92; O -1.16 -2.24 2.12; In -2.77 -1.36 -1.23; O 2.26 2.33 1.26", "H's_wavenumbers_cm⁻¹": [1644, 879, 722], "highest_filled_Kohn–Sham_level_with_over_8%_on_H,_where_near_or_over_the_valence_edge_eV": {"r²SCAN": -0.49, "HSE06": -1.2, "DD-PBE0": -1.78, "HISS": -1.97, "HSE06, relaxed": -1.31}, "formation_energy_eV": {"r²SCAN": 2.34, "HSE06": 2.25, "DD-PBE0": 1.98, "HISS": 1.87, "HSE06, relaxed": 2.2}, "of_which_the_images'_correction_in_r²SCAN_eV": 0.07, "to_add_for_a_free_energy_eV": {"for its H, against 0.05 bar of H₂": {"100 °C": 0.32}}}, {"charge": "−1", "searched_as": "a hydroxyl beside two trapped electrons", "starting_structures": "87, of which 76 gave electrons to the conduction band, 2 trapped their charge elsewhere in the film and 1 went to another place or bonding", "hydrogen_is": "a hydroxyl", "hydrogen": [{"nearest_O_Å": 1.007, "next_O_Å": 1.42, "between_those_O_Å": 2.43, "nearest_O's_metals": "In at 2.05 Å (4 O), In at 2.09 Å (6 O)", "Bader_charge_e": 0.63}], "trapped_electrons": {"of_the_highest_filled_level": "In with 4 O has 20% (and gains 0.63 e), In with 5 O has 14% (and gains 0.44 e)", "closest_of_those_metals": "In–In at 2.91 Å, against 3.67 in the perfect film"}, "from_the_chosen_site_Å": 3.01, "film's_change": {"furthest_move": "O by 3.01 Å", "move_over_0.5_Å": "4 O and 1 In", "bonds_broken": "3 In–O", "bonds_made": "3 In–O"}, "atoms_within_3.5_Å_xyz": "H 0.00 0.00 0.00; O 0.36 0.41 0.85; O -0.49 -0.66 -1.16; In -2.49 -0.18 -0.52; In 0.61 -0.95 2.36; In 0.67 0.57 -2.47; In 1.35 2.25 0.65; O -2.33 0.58 1.42; In 0.63 -2.49 -1.10; O 0.54 2.43 -1.43; O 0.44 -2.95 1.06; O 3.03 0.68 0.76", "H's_wavenumbers_cm⁻¹": [2748, 1261, 985], "trapped_electrons'_Kohn–Sham_level_eV": {"r²SCAN": -0.09, "HSE06": -0.57, "DD-PBE0": -1.13, "HISS": -1.09, "HSE06, relaxed": -0.67}, "formation_energy_eV": {"r²SCAN": 2.99, "HSE06": 2.73, "DD-PBE0": 2.48, "HISS": 2.49, "HSE06, relaxed": 2.7}, "of_which_the_images'_correction_in_r²SCAN_eV": 0.06, "to_add_for_a_free_energy_eV": {"for its H, against 0.05 bar of H₂": {"100 °C": 0.43}}, "relaxed_at_+1,_in_r²SCAN_at_the_lower_cutoff": {"over_the_form_given_at_+1_eV": 0.25, "film's_furthest_atom_from_its_first_place_Å": 0.8}}], "level_(+1/−1)_from_the_conduction_edge_eV": {"r²SCAN": 1.69, "HSE06": 1.62, "DD-PBE0": 1.36, "HISS": 1.25, "HSE06, relaxed": 1.58}, "that_level_with_each_form_at_−1_eV": {"searched as H⁻ on metal": {"r²SCAN": 1.69, "HSE06": 1.62, "DD-PBE0": 1.36, "HISS": 1.25, "HSE06, relaxed": 1.58}, "searched as a hydroxyl beside two trapped electrons": {"r²SCAN": 2.01, "HSE06": 1.86, "DD-PBE0": 1.61, "HISS": 1.56, "HSE06, relaxed": 1.83}}, "that_level_with_the_lower_forms_one_hop_away_eV": {"r²SCAN": 1.87, "HSE06": 1.79, "DD-PBE0": 1.53, "HISS": 1.45, "HSE06, relaxed": 1.75}, "stable_charge_at_the_conduction_edge,_before_any_hop": {"r²SCAN": "+1", "HSE06": "+1", "DD-PBE0": "+1", "HISS": "+1", "HSE06, relaxed": "+1"}, "those_methods_agree_on_it": true, "notes": ["In the second form at −1, in r²SCAN, the highest filled level lies over the conduction edge or within 0.3 eV of it, so in a larger cell the band may take its electrons.", "In the second form at −1, the film doesn't go back once the defect is undone, but in r²SCAN stays 2.82 eV over where it began."], "note_on_the_runs": "A run of rough relaxations has up to four, with the time of all and the steps of the longest.", "run_times": ["rough r²SCAN relaxations of a search, in our DFT code, 58 runs (150 to 151 atoms): 38 to 2,541 s each on 4 vCPUs (AMD EPYC, Intel Xeon).", "relaxations with a learned potential, and not DFT, 2 runs (151 atoms): 6 to 7 s each on one shared H100.", "r²SCAN relaxation and single point, in our DFT code, 5 runs (150 to 151 atoms): 117 to 469 s each on 8 vCPUs (AMD EPYC, Intel Xeon).", "single points in HSE06, DD-PBE0, HISS, with the search for lower states, in our DFT code, 3 runs (151 atoms): 841 to 1,230 s each on 16 vCPUs (Intel Xeon).", "HSE06 relaxation and single point, in our DFT code, 3 runs (151 atoms): 333 to 846 s each on 16 vCPUs (AMD EPYC, Intel Xeon).", "r²SCAN force constants by finite differences, in our DFT code, 3 runs (151 atoms): 147 to 673 s each on 8 vCPUs (AMD EPYC, Intel Xeon).", "the molecule H₂ in each method, in our DFT code (2 atoms): 105 s on 8 vCPUs (AMD EPYC).", "single points in HSE06, DD-PBE0, HISS, with the search for lower states, in our DFT code (150 atoms): 38 s on one H100.", "HSE06 relaxation and single point, in our DFT code (150 atoms): 22 s on one H100.", "single points in r²SCAN, HSE06, DD-PBE0, HISS, with the search for lower states, in our DFT code (150 atoms): 1,859 s on 32 vCPUs (AMD EPYC).", "single points in HSE06, with the search for lower states, in our DFT code (150 atoms): 947 s on 32 vCPUs (AMD EPYC)."]}